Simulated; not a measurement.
{"formula": "Na2SiAs2", "space_group": "Ibam", "property": "effective masses", "method": {"name": "r²SCAN without spin–orbit coupling or phonons, as the bare bands' conductivity masses, averaged over each edge's carriers at 300 K", "program": "The DFT code and BoltzTraP2 26.3.1", "known_error": "In our tests against HSE06 with spin–orbit coupling, r²SCAN's mean masses were 8% off for the electrons of 12 semiconductors and 13% off for the holes of nine, which were mostly too light."}, "notes": ["A carrier's mass is the harmonic mean over directions.", "The distance to the next band is the least at one k-point, among the states within 0.1 eV of the edge.", "Coordinates of k are in the reciprocal axes of the conventional cell."], "values": {"electron_mass_mₑ": 0.71, "electron_masses_by_direction_mₑ": {"along a": 0.54, "along b": 0.65, "along c": 1.2}, "electron_density_of_states_mass_mₑ": 1.2, "effective_density_of_conduction_states_at_300_K_per_cm3": 3.1e+19, "conduction_bottom_at": "near k = (0, 1, 0.22)", "distance_to_the_next_conduction_band_eV": 0.79, "hole_mass_mₑ": 1.3, "hole_masses_by_direction_mₑ": {"along c": 0.71, "along a": 1.5, "along b": 6.4}, "hole_density_of_states_mass_mₑ": 2.4, "effective_density_of_valence_states_at_300_K_per_cm3": 9.3e+19, "valence_top_at": "near k = (0.55, 0, 0)", "distance_to_the_next_valence_band_eV": 0.59}, "structure": {"cell": {"a": 6.464, "b": 11.812, "c": 6.253}, "sites": [["Na", "8j", 0.1551, 0.3598, 0], ["Si", "4a", 0, 0, 0.25], ["As", "8j", 0.1894, 0.1094, 0]], "relaxed_in": "r²SCAN", "starting_structure": "a calculated one, made by putting other elements into a structure from the Materials Project or the Crystallography Open Database and relaxing it with the learned potential PET-OMat"}, "ground_state": {"method": "r²SCAN", "program": "dft", "energy_above_hull_meV_per_atom": 0, "magnetic_order": "none"}, "notes_on_the_results": {"notes": ["The remaining notes are on the crystal's structure and ground state.", "At its size, the gap in r²SCAN is typically 20 to 40% too narrow, by our tests, and can be under half the real one."]}, "run_times": {"this_property": ["r²SCAN single point with band energies, 2 runs (10 atoms, 96 k-points): 14 s (bands at 1 k-point) and 19 s (bands at 48 k-points) on 4 vCPUs (Intel Xeon).", "r²SCAN single point with band energies, 4 runs (10 atoms, 96 k-points): from 10 s (bands at 241 k-points) to 19 s (bands at 320 k-points) on 16 vCPUs, summing to 50 s.", "BoltzTraP2, band interpolation and Boltzmann transport (10 atoms, 3 bands, 502 irreducible k-points): 4 s on 4 vCPUs (Intel Xeon).", "Together these used 16 vCPU-minutes."]}}